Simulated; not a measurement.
{"material": "amorphous SiO₂/largely crystalline HfO₂ with an oxide layer of 75% Y and 25% Sr", "family": "dipole layers between amorphous silica and largely crystalline hafnia", "design": {"dopant": "Sr", "codopant": "Y", "share": 75}, "added_cations_1e14_per_cm2": {"Sr": 1.81, "Y": 5.44}, "method": "Learned potentials made this structure. NEP89 quenched the two films, and PET-MAD relaxed them, and then, with every mass set to 25 u, melted the middle of the stack at 5000 K, held it at 3200 K for 4.5 ps, cooled it to 1400 K in 9 ps and then to 100 K, and relaxed it. r²SCAN at 500 eV (PAW, Γ point, dipole correction) then relaxed it for up to 12 steps, towards 0.12 eV/Å. Atoms tagged 0 stayed where the potentials put them, and those tagged 2 moved as one body. The undoped stacks' and crystalline oxides' values were calculated beforehand in the DFT code, with the same PAW files. A threshold shift is the vacuum step of a blank, which is the same stack with a layer of HfO₂, less this stack's.", "check_against_measurements": "This method missed its check: for six elements, differences between mean shifts were 0.32 V off, where 0.25 was allowed and predicting no change gives 0.44. That supports a large change's direction, and not its size. The other quantities are unchecked. Measured with Sr alone, in other stacks: the most negative of five caps of unknown dose (Kirsch et al., Applied Physics Letters, 2008), whose shifts were 0.25 to 0.6 V in size (Sivasubramani et al., VLSI Symposium 2007). Measured with Y alone, in other stacks: −0.14 V for 0.1 nm of its oxide, and −0.22 V for 0.7 nm (Zheng et al., IEEE Transactions on Electron Devices, 2022).", "limits": "There is no silicon channel, gate metal or fixed charge, and the layer was put at the interface by hand. The potentials have no explicit long-range electrostatics. PET-MAD's energies favour large dipoles more than r²SCAN's do, so it probably exaggerates differences between layers. The slab's free faces can set its gap. The melt's height is fixed by an assumed volume for each oxide, which the added thickness mostly repeats.", "note": "This is one small glass. Its step scatters from glass to glass by 0.6 to 1.2 V, depending on the layer, so only the mean of many is a prediction. A state's shares are as the DFT code divides it among the atoms, and another division would give other shares.", "zero_of_the_shifts": "The blank only adds HfO₂ to HfO₂, which should shift nothing, yet its vacuum step lies 0.26 ± 0.05 V from that of the stack with no layer, for an unknown cause. So the zero of these shifts is unsure by about that much, and those from the blank were mostly more negative than the measured ones.", "threshold_shift_of_all_cells_V": {"mean": -0.587, "standard_error": 0.08, "cells": 128, "mean_from_the_stack_with_no_layer": -0.322}, "r2SCAN": {"vacuum_step_hafnia_less_silica_eV": -1.354, "slab_gap_eV": 3.431, "highest_filled_state_shares": {"Si": 0.05, "O": 0.94, "Hf": 0.0, "Sr": 0.0, "Y": 0.0}, "lowest_empty_state_shares": {"Si": 0.0, "O": 0.4, "Hf": 0.6, "Sr": 0.0, "Y": 0.0}, "threshold_shift_V": -0.621, "largest_force_left_eV_per_angstrom": 0.259, "dopants": {"Sr": {"effective_coordination_number": 5.63, "oxygen_bond_angstrom": 2.503, "share_of_its_oxygens_on_Si": 1.0, "share_of_its_oxygens_on_Hf": 0.1}, "Y": {"effective_coordination_number": 5.1, "oxygen_bond_angstrom": 2.25, "share_of_its_oxygens_on_Si": 0.48, "share_of_its_oxygens_on_Hf": 0.52}}, "Si_O_Si_bridges": 39, "oxygens_on_one_Si": 18, "O_O_bonds": 0}, "structure_from_the_learned_potentials": {"cell_angstrom": [10.5, 10.5, 29.0], "elements": "Si Si O O O Si O Si Si O O Si O O Si O O O O O O Si O O Si Si Si Si O O O Si O O O O Si O Si O O O O O Si O O O Si O O Si O Si O O Si O O O Si O Si O O O O O Si O Si O O O O Hf O Hf O Hf O O Hf O Hf Hf O O Hf O O O Hf O Hf O Hf O O O Hf O Hf O Hf Hf O Hf O O O O O O O O O O O O Hf O O O O Hf Hf O O Hf O O O Hf Hf Hf O Hf O O Hf O O O Sr Y O O Y O Y O O O Y Sr O O Y O O O Y", "tags": "0110110001000111101101101011110110011101111111001001001110100000110001002121111122221222211212122111112211122121112121212212121212222122211122111111111111111111111", "positions_angstrom": [[5.265, 9.789, 6.199], [7.361, 5.923, 9.19], [8.741, 9.449, 12.612], [4.364, 3.748, 6.604], [8.499, 5.41, 10.342], [1.737, 5.563, 12.203], [2.082, 4.79, 7.255], [4.171, 7.804, 8.213], [0.012, 1.104, 6.926], [5.02, 7.886, 12.272], [4.382, 6.175, 7.932], [0.307, 8.926, 5.935], [2.952, 1.602, 7.409], [7.599, 0.486, 14.734], [2.667, 0.425, 11.36], [8.581, 1.394, 12.4], [7.612, 3.665, 12.987], [5.263, 8.869, 7.577], [9.646, 3.262, 11.054], [1.128, 0.641, 11.732], [6.665, 4.502, 8.725], [5.715, 8.215, 19.245], [1.753, 2.909, 9.162], [0.81, 10.486, 6.038], [8.728, 0.212, 13.558], [8.231, 9.89, 6.172], [3.489, 8.394, 15.307], [3.683, 8.008, 11.361], [2.474, 4.129, 11.865], [4.329, 6.971, 14.745], [0.596, 0.721, 8.424], [7.434, 5.018, 13.935], [1.33, 5.661, 13.755], [3.448, 6.298, 5.563], [4.139, 8.991, 5.273], [3.176, 9.485, 11.766], [5.57, 7.228, 13.631], [7.201, 2.584, 10.516], [2.056, 1.378, 8.742], [2.534, 8.119, 16.612], [9.307, 8.331, 9.733], [4.726, 9.424, 15.696], [6.471, 6.96, 9.936], [4.275, 3.589, 13.625], [9.943, 4.683, 10.289], [6.763, 8.045, 14.262], [1.498, 8.148, 5.144], [10.365, 4.466, 8.731], [8.236, 2.826, 11.759], [6.758, 9.815, 5.513], [2.825, 8.132, 7.354], [5.996, 3.329, 9.677], [8.307, 6.558, 8.024], [2.994, 7.885, 5.746], [3.902, 8.048, 9.77], [2.911, 0.529, 9.765], [3.864, 3.309, 12.104], [8.932, 0.849, 6.563], [3.428, 1.677, 12.134], [9.318, 9.075, 5.245], [3.603, 5.219, 6.824], [0.397, 2.699, 6.816], [4.455, 2.186, 7.211], [5.073, 0.924, 6.374], [4.887, 3.631, 10.862], [0.459, 5.572, 11.17], [5.297, 2.321, 8.61], [10.45, 8.149, 7.353], [1.056, 3.74, 7.924], [2.378, 8.936, 14.307], [9.045, 8.014, 8.182], [8.076, 9.159, 7.604], [2.168, 5.638, 23.797], [2.025, 0.908, 15.586], [9.164, 5.638, 23.793], [0.106, 4.666, 15.101], [9.22, 3.654, 16.346], [3.96, 5.913, 19.721], [10.164, 0.347, 14.314], [7.458, 0.732, 19.603], [9.157, 2.828, 23.853], [2.162, 0.387, 23.803], [0.415, 1.679, 23.431], [0.418, 0.426, 21.847], [9.149, 3.455, 18.409], [9.17, 9.517, 22.333], [9.168, 0.389, 23.804], [0.414, 3.152, 22.044], [3.916, 6.927, 23.429], [0.287, 4.831, 18.204], [9.218, 8.608, 16.36], [5.665, 8.077, 23.856], [7.46, 5.936, 19.777], [5.661, 0.387, 23.789], [2.28, 8.602, 18.602], [7.423, 0.42, 21.847], [2.166, 4.265, 22.326], [7.331, 4.702, 18.254], [2.244, 4.597, 19.988], [3.694, 2.381, 18.229], [5.638, 3.337, 18.426], [5.793, 9.633, 20.043], [9.161, 4.263, 22.327], [7.402, 5.674, 21.847], [0.428, 6.086, 19.734], [3.684, 0.925, 19.792], [5.308, 2.683, 16.348], [5.658, 4.267, 22.33], [2.168, 2.83, 23.854], [0.508, 7.553, 18.317], [2.166, 8.08, 23.855], [0.506, 9.993, 18.089], [2.125, 9.867, 20.24], [5.636, 1.734, 19.751], [7.42, 8.398, 22.044], [2.003, 1.953, 20.009], [5.661, 5.635, 23.808], [9.19, 9.846, 20.146], [3.904, 0.418, 21.842], [3.54, 10.275, 18.191], [5.666, 9.509, 22.326], [5.658, 2.828, 23.854], [2.272, 7.078, 19.978], [3.917, 8.394, 22.036], [6.995, 7.771, 18.316], [3.91, 1.678, 23.423], [1.933, 3.487, 18.227], [3.913, 3.142, 22.028], [9.086, 7.108, 19.776], [7.415, 6.927, 23.431], [0.418, 8.398, 22.034], [0.42, 5.675, 21.842], [7.408, 3.148, 22.034], [0.364, 0.802, 19.686], [0.418, 6.931, 23.425], [2.167, 9.516, 22.328], [3.92, 5.671, 21.845], [9.255, 8.677, 18.398], [2.001, 4.082, 16.188], [0.365, 2.256, 18.134], [7.411, 1.681, 23.425], [9.171, 8.077, 23.856], [4.236, 4.928, 17.925], [5.561, 4.475, 20.185], [8.023, 7.448, 11.73], [1.321, 1.676, 13.708], [7.418, 2.245, 17.956], [5.742, 6.995, 20.342], [0.73, 9.514, 15.728], [4.279, 7.786, 18.611], [7.117, 9.148, 16.019], [9.1, 1.898, 19.868], [9.138, 4.603, 20.194], [6.604, 4.57, 15.234], [4.219, 4.581, 15.545], [9.635, 10.494, 10.52], [2.69, 6.802, 11.756], [8.901, 5.615, 14.195], [3.92, 0.908, 16.413], [10.489, 3.223, 13.939], [7.744, 10.172, 17.968], [6.334, 5.885, 13.074], [7.448, 2.563, 15.709]]}, "structure_after_r2SCAN": {"cell_angstrom": [10.5, 10.5, 29.0], "elements": "Si Si O O O Si O Si Si O O Si O O Si O O O O O O Si O O Si Si Si Si O O O Si O O O O Si O Si O O O O O Si O O O Si O O Si O Si O O Si O O O Si O Si O O O O O Si O Si O O O O Hf O Hf O Hf O O Hf O Hf Hf O O Hf O O O Hf O Hf O Hf O O O Hf O Hf O Hf Hf O Hf O O O O O O O O O O O O Hf O O O O Hf Hf O O Hf O O O Hf Hf Hf O Hf O O Hf O O O Sr Y O O Y O Y O O O Y Sr O O Y O O O Y", "tags": "0110110001000111101101101011110110011101111111001001001110100000110001002121111122221222211212122111112211122121112121212212121212222122211122111111111111111111111", "positions_angstrom": [[5.265, 9.789, 6.199], [7.38, 5.916, 9.214], [9.474, 9.215, 12.888], [4.364, 3.748, 6.604], [8.476, 5.285, 10.337], [1.672, 5.814, 12.128], [2.082, 4.79, 7.255], [4.171, 7.804, 8.213], [0.012, 1.104, 6.926], [4.73, 7.265, 12.086], [4.382, 6.175, 7.932], [0.307, 8.926, 5.935], [2.952, 1.602, 7.409], [7.734, 0.228, 14.506], [2.889, 0.476, 11.461], [8.713, 1.067, 12.175], [7.83, 3.326, 13.02], [5.263, 8.869, 7.577], [9.679, 3.1, 10.934], [1.462, 0.446, 12.182], [6.665, 4.502, 8.725], [5.894, 7.875, 18.873], [1.772, 2.911, 9.164], [0.81, 10.486, 6.038], [9.05, 0.116, 13.525], [8.231, 9.89, 6.172], [3.758, 8.077, 15.072], [3.59, 8.08, 11.318], [2.668, 4.578, 11.717], [4.625, 6.659, 14.61], [0.596, 0.721, 8.424], [7.576, 4.804, 13.77], [1.348, 5.866, 13.708], [3.448, 6.298, 5.563], [4.139, 8.991, 5.273], [3.759, 9.66, 11.743], [5.674, 6.907, 13.303], [7.166, 2.509, 10.524], [2.056, 1.378, 8.742], [2.702, 7.801, 16.284], [9.383, 8.287, 9.727], [4.997, 9.069, 15.52], [6.598, 6.999, 10.016], [4.371, 3.659, 13.445], [9.92, 4.586, 10.284], [6.806, 7.961, 13.677], [1.498, 8.148, 5.144], [10.365, 4.466, 8.731], [8.323, 2.563, 11.659], [6.758, 9.815, 5.513], [2.825, 8.132, 7.354], [6.038, 3.327, 9.644], [8.307, 6.558, 8.024], [2.994, 7.885, 5.746], [3.845, 8.089, 9.734], [2.702, 0.439, 9.835], [3.906, 3.551, 11.932], [8.932, 0.849, 6.563], [3.479, 1.935, 11.906], [9.318, 9.075, 5.245], [3.603, 5.219, 6.824], [0.397, 2.699, 6.816], [4.455, 2.186, 7.211], [5.073, 0.924, 6.374], [4.946, 3.822, 10.732], [0.327, 5.523, 11.23], [5.297, 2.321, 8.61], [10.45, 8.149, 7.353], [1.056, 3.74, 7.924], [2.744, 8.612, 13.975], [9.045, 8.014, 8.182], [8.076, 9.159, 7.604], [2.342, 5.318, 23.437], [2.334, 0.485, 15.407], [9.338, 5.318, 23.434], [0.193, 4.633, 14.914], [9.367, 3.432, 16.025], [4.114, 5.613, 19.405], [10.294, 0.629, 14.437], [7.654, 0.374, 19.227], [9.331, 2.508, 23.493], [2.337, 0.067, 23.443], [0.589, 1.359, 23.071], [0.593, 0.106, 21.487], [9.336, 3.124, 18.074], [9.345, 9.197, 21.974], [9.343, 0.069, 23.445], [0.588, 2.832, 21.685], [4.09, 6.607, 23.069], [0.51, 4.503, 17.802], [9.453, 8.263, 15.968], [5.84, 7.757, 23.496], [7.641, 5.638, 19.416], [5.836, 0.067, 23.43], [2.437, 8.287, 18.25], [7.598, 0.1, 21.487], [2.341, 3.945, 21.966], [7.499, 4.359, 17.935], [2.392, 4.276, 19.662], [3.904, 2.043, 17.92], [5.835, 2.994, 18.142], [5.999, 9.289, 19.672], [9.335, 3.943, 21.967], [7.576, 5.354, 21.487], [0.61, 5.748, 19.366], [3.855, 0.608, 19.46], [5.506, 2.427, 16.052], [5.833, 3.947, 21.97], [2.342, 2.51, 23.494], [0.702, 7.189, 17.938], [2.34, 7.76, 23.495], [0.688, 9.647, 17.724], [2.279, 9.566, 19.887], [5.832, 1.388, 19.424], [7.594, 8.078, 21.684], [2.161, 1.647, 19.63], [5.835, 5.315, 23.448], [9.372, 9.517, 19.772], [4.078, 0.098, 21.482], [3.752, 9.936, 17.893], [5.841, 9.189, 21.966], [5.833, 2.508, 23.494], [2.428, 6.774, 19.645], [4.091, 8.074, 21.676], [7.16, 7.396, 17.944], [4.085, 1.358, 23.063], [2.12, 3.121, 17.908], [4.087, 2.822, 21.668], [9.275, 6.79, 19.389], [7.589, 6.607, 23.071], [0.593, 8.078, 21.674], [0.594, 5.355, 21.482], [7.583, 2.828, 21.675], [0.531, 0.464, 19.321], [0.593, 6.611, 23.065], [2.342, 9.196, 21.968], [4.094, 5.351, 21.485], [9.481, 8.352, 18.003], [2.167, 3.594, 15.777], [0.527, 1.916, 17.771], [7.586, 1.361, 23.065], [9.345, 7.758, 23.497], [4.327, 4.579, 17.66], [5.731, 4.16, 19.846], [8.401, 7.331, 11.777], [1.612, 1.858, 13.941], [7.612, 1.905, 17.629], [5.921, 6.68, 19.998], [0.947, 9.224, 15.185], [4.443, 7.447, 18.272], [7.355, 8.782, 15.611], [9.278, 1.568, 19.528], [9.345, 4.294, 19.821], [6.751, 4.433, 15.084], [4.43, 4.395, 15.404], [10.256, 10.203, 10.648], [2.186, 7.27, 11.556], [8.986, 5.528, 14.007], [4.242, 0.564, 16.151], [10.712, 3.356, 13.59], [7.93, 9.811, 17.582], [6.544, 5.615, 12.81], [7.61, 2.33, 15.394]]}, "run_times": ["melt and quench of 2 cells with the learned potential PET-MAD, 64 runs (163 atoms): 2,223 to 6,086 s each on 4 vCPUs (AMD EPYC, Intel Xeon).", "r²SCAN relaxation, 128 runs (163 atoms): 107 to 1,267 s each on 16 vCPUs (AMD EPYC, Intel Xeon).", "HSE06 single point, 4 runs (163 atoms): 440 to 743 s each on 16 vCPUs (AMD EPYC)."]}